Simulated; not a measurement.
{"formula": "SrIrO4", "space_group": "C2/c", "property": "barrier to an ion's migration", "of": {"ion": "Sr", "charge": 2, "mechanism": "vacancy", "path": "the easiest"}, "method": {"name": "r²SCAN in a supercell, on paths from nudged elastic bands in the learned potential PET-OMat", "program": "The DFT code, with UPET 0.3.1 and ASE 3.30 for the paths", "known_error": "For doubly charged ions in magnets we have compared only two barriers with measurements, and r²SCAN+U was within the measured range for Co in CoO, and 0.4 eV above it for Ni in NiO, where half of that came from a saddle that ended in a higher electronic state."}, "notes": ["The barrier is the least energy, above the lowest form of one isolated vacancy, at which the hops that were found join into an endless path. The energy to make the vacancy, its binding to other defects, and zero-point motion are left out.", "The supercell has 72 atoms and repeats every 10.5 Å, with the crystal's lattice held. The vacancy is made by removing Sr²⁺, against a uniform background charge, so no polaron goes with it.", "The potential's own figures come from structures that the learned potential PET-OMat relaxed and DFT didn't. The potential was trained on PBE, and has no notion of charge.", "The search follows a limited number of forms and hops, and can miss a lower path.", "Fixed settings of the search for hops, unless a run says otherwise: BFGS relaxes the defect's forms to 0.015 eV/Å or for 150 steps, whichever comes first. Each hop is first relaxed halfway along, in up to 5 of the roomiest ways past the atoms in between. Only hops that may bear on a barrier, and a few more, get a band, by one of those ways. Another way gets one only if its middle lies below that band's top, so a lower way can be missed. A band starts with 5 to 9 images between its ends, and has springs of 1 eV/Å² and the improved tangent. FIRE moves it to 0.3 eV/Å or for 25 steps, and then, with its top image climbing and looser limits for the others, to 0.04 eV/Å or for 80 steps. A band that passes a resting place is split there. A top image that hasn't settled is then moved on its own, by BFGS. A hop is given up if its ends relax to other places, if over 0.12 eV/Å is left on its top image, or if an atom jumps over 2.2 Å between images. In a larger cell BFGS relaxes each form and saddle to 0.01 eV/Å or for 110 steps, with a saddle kept from moving along its unstable mode, or along its band if none is found. It counts as lost there if its fastest atom's distance to one of its 4 nearest neighbours changes by over 0.3 Å. Any band still running 120 minutes into the search is stopped, and so is any relaxation at 180 minutes.", "Fixed settings of the denser bands in PET-OMat: up to 12 hops that still have no saddle, and may decide the easiest path or the barrier that was asked for, get such bands from two starts, and keep the lower. Those have 7 to 35 images between their ends, whatever number the run has set, and springs of 5 eV/Å². FIRE moves them whole for up to 250 steps, and only then do their top images climb, by BFGS. They are given up 220 minutes into the search, and in this potential the search's other two limits on time are 180 minutes longer than usual.", "Fixed settings of DFT's correction of a hop: it takes up to 10 quasi-Newton steps, which start from the potential's force constants and move no atom over 0.2 Å. They end once the next is predicted to change the energy by under 0.02 eV, or 0.06 after the last that is allowed, and that change is added. A saddle whose first forces reach 0.15 eV/Å (rms) is also tested by a step off it, if any step is left.", "The values leave out spin–orbit coupling.", "The remaining notes are on the crystal's structure and ground state.", "The magnetic orders were compared without spin–orbit coupling, which is strong on Ir, and can change which is lowest.", "r²SCAN can choose the wrong magnetic order, or give one to a crystal that really has none."], "caution": "Some of these results are doubtful; see the notes after them.", "structure": {"cell": {"a": 5.438, "b": 13.1, "c": 5.071, "beta": 91.57}, "sites": [["Sr", "4e", 0, 0.1659, 0.25], ["Ir", "4e", 0, 0.4326, 0.25], ["O", "8f", 0.1864, 0.4551, 0.5762], ["O", "8f", 0.2239, 0.3346, 0.1533]], "relaxed_in": "r²SCAN", "starting_structure": "a calculated one from the Alexandria database"}, "values": {"barrier_eV": 0.71, "path_crosses_the_crystal": "along [101]", "hops_calculated_in_DFT": [{"between": "two Sr sites", "length_Å": 4.28, "saddle_above_the_lowest_form_eV": 0.71}], "neighbours_of_the_moving_ion": {"at_the_limiting_saddle": "5 O at 2.42 to 2.79 Å, 2 more O at 2.99 to 3.07 Å and 2 Ir at 3.13 to 3.46 Å", "nearest_other_atom_there": "O at 3.42 Å", "nearest_O_there_had_they_not_moved": "1.81 to 2.81 Å", "nearest_O_when_it_is_on_its_lattice_site": "6 at 2.47 to 2.58 Å"}, "by_the_learned_potential_alone": {"barrier_without_size_correction_eV": 0.95, "energies_along_the_limiting_hop_without_size_correction_eV": [0.0, 0.2, 0.51, 0.82, 0.95, 0.83, 0.57, 0.28, 0.11], "limiting_hop_bows_by_Å": 0.4}}, "ground_state": {"method": "r²SCAN", "program": "dft", "energy_above_hull_meV_per_atom": 22, "magnetic_order": "antiferromagnetic"}, "notes_on_the_results": {"notes": ["In PET-OMat the perfect supercell is slightly unstable: relaxed from small random shifts, its atoms end up to 0.54 Å from their sites, and its energy falls by 4.8 meV per atom, or 0.34 eV in all. The hops are those of the distorted supercell, with one of each kind standing for the rest, though sites that should be alike differ by 0.11 eV.", "The barrier isn't corrected for the strain between the defect and its periodic copies, which is often worth 0.1 eV. The potential's correction, from a cell of 288 atoms (16.3 Å), wasn't applied, since the potential misses r²SCAN's energy for a form or saddle here by over 0.2 eV. With the larger cell's energies, the potential's own barrier would go from 0.95 to 0.87 eV. No elastic band was run there, and its forms and saddles were only relaxed again, so one of them may have turned into another. By a sum over point charges, the charge's interaction with its copies makes the barrier too high by about 0.9 eV divided by the static permittivity, which wasn't calculated.", "The supercell's net moment is 0.0 μB with the vacancy at rest, and 0.0 at the saddle. Each was started from one pattern of spins, and other states of the spins or orbitals, which weren't searched, could shift the barrier.", "On the potential's vacancy and saddle, r²SCAN found forces of 0.45 eV/Å (rms). Relaxing them in r²SCAN moved atoms by up to 0.24 Å. That took 3 steps for the vacancy and 3 steps for the saddle.", "Of 5 candidate hops, the potential has a finished band for each. With no correction for the cell's size, it has the limiting hop's top at 0.95 eV. The lowest hops that this calculation left to the potential are one of 5.44 Å along a, with its top at 1.22 eV; one of 5.03 Å in the bc plane, at 1.63 eV; one of 4.37 Å, at 1.75 eV.", "Joining hops into one network in all three directions takes 1.14 eV, by a calculation that rests partly on structures which only the potential relaxed.", "To the potential this lattice is squeezed, with a mean pressure of 2.0 GPa, which can shift its own values. PET-OMat takes no spins as input, and learned mostly from parallel ones.", "In the supercell the potential has 0.95 eV for the saddle that limits its own easiest path, and on the same structures, with no atom moved, a second potential, MACE-MPA-0, has 0.74 eV.", "The remaining notes are on the crystal's structure and ground state.", "Another structure of this formula, one built by analogy with a form of SrUO₄, in space group Pbcm, lies 9 meV per atom below the crystal.", "Without a U, the gap in r²SCAN of a compound with moments on an open d shell can be several times too narrow."]}, "run_times": {"this_property": ["The learned potential PET-OMat, relaxations and nudged elastic bands for a vacancy's hops, then single points of the smaller cell in MACE-MPA-0 (71 atoms, at least 5 paths, minima and saddles relaxed again with 287 atoms): 24 min on 16 vCPUs (AMD EPYC).", "The learned potential PET-OMat, finite-difference Hessian to precondition DFT's steps, 2 runs (71 atoms): 57 to 78 s each on 4 vCPUs (AMD EPYC).", "r²SCAN single point, 9 runs (71 atoms, 4 k-points, spin-polarised, charged cell): 20 to 27 s each on 16 vCPUs (AMD EPYC), summing to 3.3 min.", "Together these used 7.5 vCPU-hours."]}}